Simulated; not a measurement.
{"formula": "Al2CrCl8", "space_group": "Pca2_1", "property": "relaxed structure and formation energy", "method": {"name": "r²SCAN+U+rVV10 (U = 1 eV on Cr)", "program": "dft", "known_error": "On oxides and halides with a U in our tests, it missed measured formation enthalpies by 0.03 eV per atom and volumes by 2% on average. Its competing phases and elements may have used any of our builds. Put on one zero, their energies agreed within 0.13 meV per atom in nine of ten, but about one magnetic run in fifty ended in another state."}, "notes": ["The hull is built from a list of measured and predicted phases of these elements, in the same method. Most of those were relaxed by a learned potential and then loosely by DFT, which in a few left the potential's cell as it was.", "The energies of the metals with a U, and of O₂, F₂ and Cl₂, each have a shift that is fitted to measured formation enthalpies.", "A label such as Al1 counts that element's sites, in the structure's order.", "The formation energy is relative to fcc Al, Cr's fitted energy and Cl₂'s fitted energy.", "In our tests on five chlorides and bromides, the gap in r²SCAN with a U was up to 1.5 eV too narrow.", "r²SCAN+U+rVV10 can choose the wrong magnetic order, or give one to a crystal that really has none."], "caution": "Some of these results are doubtful; see the notes after them.", "structure": {"cell": {"a": 14.808, "b": 5.983, "c": 12.67}, "sites": [["Al", "4a", 0.0099, 0.1192, 0], ["Al", "4a", 0.2388, 0.6255, 0.1822], ["Cr", "4a", 0.1257, 0.2528, 0.591], ["Cl", "4a", 0.0071, 0.4744, 0.0006], ["Cl", "4a", 0.0066, 0.0174, 0.66], ["Cl", "4a", 0.1233, 0.9892, 0.9227], ["Cl", "4a", 0.1166, 0.018, 0.436], ["Cl", "4a", 0.1253, 0.4982, 0.2602], ["Cl", "4a", 0.1346, 0.4879, 0.746], ["Cl", "4a", 0.2452, 0.4872, 0.5224], ["Cl", "4a", 0.2422, 0.9808, 0.182]], "relaxed_in": "r²SCAN+U+rVV10 (U = 1 eV on Cr)", "before_relaxation": {"source": "a calculated one from the Materials Project", "space_group": "Pca2_1", "cell": {"a": 15.72, "b": 6.19, "c": 13.785}, "sites": [["Al", "4a", 0.0054, 0.1041, 0], ["Al", "4a", 0.2426, 0.6155, 0.1805], ["Cr", "4a", 0.1266, 0.2542, 0.5902], ["Cl", "4a", 0.0016, 0.449, 0.0014], ["Cl", "4a", 0.0108, 0.0351, 0.6481], ["Cl", "4a", 0.1131, 0.987, 0.9252], ["Cl", "4a", 0.1158, 0.0381, 0.4449], ["Cl", "4a", 0.1349, 0.5013, 0.2561], ["Cl", "4a", 0.1364, 0.4722, 0.735], ["Cl", "4a", 0.2422, 0.4748, 0.5323], ["Cl", "4a", 0.2471, 0.9605, 0.1794]]}}, "values": {"formation_energy_eV_per_atom": -1.635, "energy_above_hull_meV_per_atom": 21, "band_gap_eV": 1.76, "gap_is_direct": true, "least_direct_gap_eV": 1.76, "density_g_per_cm3": 2.3, "volume_Å3_per_atom": 25.51, "magnetic_order": "ferromagnetic", "kind_of_order_is_decided_in_this_method": false, "net_moment_μB_per_formula_unit": 4.0, "dimensions_of_bonding": 1, "is_polar": true, "nearest_neighbours_Å": {"Al–Cl": 2.09, "Cr–Cl": 2.42}, "neighbours": {"Al1 and Al2": "4 Cl at 2.09 to 2.20 Å [AlCl₄ tetrahedron, angles 96 to 113°]", "Cr": "6 Cl (4 at 2.42, 1 at 2.79 and 1 at 2.80 Å) [CrCl₆ octahedron, uneven bonds, angles 85 to 95°]", "Cl1 and Cl8": "1 Al at 2.13 Å and 1 Cr at 2.79 to 2.80 Å (Al–Cl–Cr 127°)", "Cl2, Cl4, Cl6 and Cl7": "1 Al at 2.20 Å and 1 Cr at 2.42 Å (Al–Cl–Cr 88°)", "Cl3 and Cl5": "1 Al at 2.09 Å"}, "shortest_distances_of_other_pairs_Å": {"Al–Cr": 3.21}, "lowest_mixture_of_other_formulas": [{"formula": "AlCl3", "space_group": "C2/m", "share_of_atoms": 0.727, "formation_energy_eV_per_atom": -1.772, "structure_is_from": "the Materials Project"}, {"formula": "CrCl2", "space_group": "Pnnm", "share_of_atoms": 0.273, "formation_energy_eV_per_atom": -1.346, "structure_is_from": "the Materials Project"}], "energy_above_that_mixture_meV_per_atom": 21}, "notes_on_the_results": {"notes": ["DFT reaches this structure both by itself and after a learned potential has taken the relaxation's first steps. No distortion of lower symmetry was looked for, except any that an order of spins or orbitals brings, so the crystal may be unstable against one.", "Another state ties with parallel spins, which are shown by convention.", "The lowest orders that were compared lie within 1 meV per magnetic atom of each other, so in this method the crystal would order only below about 10 K, if at all, unless other pairs of spins couple more strongly.", "Through its 4 Cl, each Al shares an edge with 1 Cr, and a corner with 1 Cr. Through its 6 Cl, Cr shares edges with 2 Al, and corners with 2 Al.", "The strongest bonds, judged by their lengths, form chains, and the shortest contact between those is Cl–Cl at 3.63 Å.", "An estimate puts this formula's other structure higher. It rests on a stored DFT result in the DFT code's r²SCAN+U, shifted by a fit to the scale of the DFT code's r²SCAN+U+rVV10. Only the shift depends on a structure that a learned potential relaxed. The nearest is in space group C2/c, and is estimated to lie about 15 meV per atom higher.", "The relaxed crystal is itself among the listed phases, one from the Materials Project, and the Materials Project or the COD lists a sample in its space group.", "The magnetic order is undecided, since the lowest states are too close to rank with confidence.", "Occupations of the d shells' natural orbitals, out of 1 for each spin, with U = 1 eV on Cr: Cr, majority 0.99 × 3, 0.98, 0.27 and minority 0.17, 0.08, 0.04 × 2, 0.03.", "The electrons with a U may settle in several states, and this is the lowest that a search found in this cell.", "The band gap is direct, at Γ. Both edges of the gap belong to the majority spin. The conduction bands are as low at the zone-boundary point k = (0.5, 0, 0), to within 0.01 eV. Here k is in the reciprocal axes of the conventional cell."]}, "run_times": {"relaxation_and_ground_state": ["The learned potential PET-OMat, first guess at the structure, which DFT may not use (44 atoms): 16 s on 4 vCPUs (AMD EPYC).", "r²SCAN+U+rVV10 single point, 23 runs (spin-polarised): from 13 s (44 atoms, 6 k-points, light settings) to 76 s (88 atoms, 16 k-points, light settings) on 16 vCPUs (AMD EPYC), summing to 13 min.", "r²SCAN+U+rVV10 search for the lowest filling of the orbitals, 3 runs (44 atoms, spin-polarised, light settings): from 35 s to 40 s (both of those: 4 k-points) on 16 vCPUs, summing to 1.9 min.", "r²SCAN+U+rVV10 relaxation, 8 runs (spin-polarised): from 23 s (44 atoms, 6 k-points, 2 steps) to 3.0 min (88 atoms, 24 k-points, 2 steps) on 16 vCPUs (AMD EPYC), summing to 9.9 min.", "r²SCAN+U+rVV10 single point with band energies, 2 runs (44 atoms, 48 k-points, spin-polarised): 78 s (bands at 15 k-points) and 2.1 min (bands at 39 k-points) on 16 vCPUs (AMD EPYC).", "Together these used 7.4 vCPU-hours."]}}